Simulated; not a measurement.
{"formula": "KAg(NO3)2", "space_group": "P2_1/c", "property": "relaxed structure and formation energy", "method": {"name": "r²SCAN", "program": "dft", "known_error": "On oxides and halides in our tests, it missed measured formation enthalpies by 0.07 eV per atom and volumes by 1% on average. Its competing phases and elements may have used any of our builds. Put on one zero, their energies agreed within 0.13 meV per atom in nine of ten, but about one magnetic run in fifty ended in another state."}, "notes": ["A learned potential took the relaxation's first steps, and DFT finished it. No distortion of lower symmetry was looked for, except any that an order of spins or orbitals brings, so the crystal may be unstable against one.", "The hull is built from a list of measured and predicted phases of these elements, in the same method. Most of those were relaxed by a learned potential and then loosely by DFT, which in a few left the potential's cell as it was.", "In our tests the cohesive energies of 22 transition metals missed by 0.4 eV per atom on average, and a compound carries its elements' errors in proportion.", "A label such as N1 counts that element's sites, in the structure's order.", "The formation energy is relative to bcc K, fcc Ag, N₂ molecules and O₂ molecules.", "Our list of phases has no other structure of this formula, so none was compared.", "r²SCAN puts Cu's and Ag's filled d levels too high, so such a compound's gap is typically 0.8 to 1.5 eV too narrow, and can close."], "structure": {"cell": {"a": 8.128, "b": 4.94, "c": 13.762, "beta": 96.55}, "sites": [["K", "4e", 0.2388, 0.0482, 0.4362], ["Ag", "4e", 0.3002, 0.5829, 0.2203], ["N", "4e", 0.0569, 0.1385, 0.165], ["N", "4e", 0.4368, 0.0454, 0.1003], ["O", "4e", 0.0787, 0.5219, 0.3531], ["O", "4e", 0.0795, 0.1362, 0.6244], ["O", "4e", 0.1711, 0.0407, 0.2234], ["O", "4e", 0.3249, 0.534, 0.5379], ["O", "4e", 0.4749, 0.2096, 0.6075], ["O", "4e", 0.4871, 0.1244, 0.8414]], "relaxed_in": "r²SCAN", "before_relaxation": {"source": "a measured one from the Crystallography Open Database", "space_group": "P2_1/c", "cell": {"a": 8.22, "b": 4.955, "c": 13.953, "beta": 97.76}, "sites": [["K", "4e", 0.2367, 0.0497, 0.4374], ["Ag", "4e", 0.3005, 0.5828, 0.2198], ["N", "4e", 0.0604, 0.1393, 0.1629], ["N", "4e", 0.4386, 0.0379, 0.1006], ["O", "4e", 0.0711, 0.5189, 0.3576], ["O", "4e", 0.0798, 0.1345, 0.6236], ["O", "4e", 0.1746, 0.0531, 0.2241], ["O", "4e", 0.3237, 0.5364, 0.54], ["O", "4e", 0.4801, 0.2189, 0.6058], ["O", "4e", 0.4846, 0.1279, 0.8425]]}}, "values": {"formation_energy_eV_per_atom": -0.682, "energy_above_hull_meV_per_atom": 0, "cohesive_energy_eV_per_atom": 3.72, "band_gap_eV": 2.83, "gap_is_direct": true, "least_direct_gap_eV": 2.83, "density_g_per_cm3": 3.28, "volume_Å3_per_atom": 13.72, "magnetic_order": "none", "dimensions_of_bonding": 3, "is_polar": false, "nearest_neighbours_Å": {"N–O": 1.24, "Ag–O": 2.36, "K–O": 2.78}, "neighbours": {"K": "10 O at 2.78 to 3.07 Å", "Ag": "8 O at 2.36 to 3.00 Å [1 more O at 3.17 Å]", "N1 and N2": "3 O at 1.24 to 1.27 Å", "O1": "1 N at 1.24 Å, 1 Ag at 2.72 Å and 2 K at 2.85 and 3.07 Å", "O2": "1 N at 1.27 Å, 1 Ag at 2.36 Å (N–O–Ag 107°) and 2 K at 2.78 and 3.06 Å", "O3": "1 N at 1.25 Å, 2 Ag at 2.50 and 2.88 Å and 1 K at 2.92 Å", "O4": "1 N at 1.24 Å and 2 K at 2.83 and 2.95 Å", "O5": "1 N at 1.25 Å, 2 Ag at 2.65 and 3.00 Å and 2 K at 2.78 and 2.97 Å", "O6": "1 N at 1.27 Å, 2 Ag at 2.36 and 2.48 Å and 1 K at 3.00 Å"}, "shortest_distances_of_other_pairs_Å": {"Ag–N": 2.99, "K–N": 3.3, "K–Ag": 3.83}, "lowest_mixture_of_other_formulas": [{"formula": "AgNO3", "space_group": "Pbca", "share_of_atoms": 0.5, "formation_energy_eV_per_atom": -0.3, "structure_is_from": "the Materials Project"}, {"formula": "KNO3", "space_group": "Pnma", "share_of_atoms": 0.5, "formation_energy_eV_per_atom": -1.059, "structure_is_from": "the Materials Project"}], "energy_above_that_mixture_meV_per_atom": -2}, "measured": ["Measured at an unlisted temperature: a = 8.220 Å, b = 4.955 Å, c = 13.953 Å and β = 97.76° (Zobetz, Monatshefte für Chemie - Chemical Monthly, 1980; COD 1509419). The relaxed volume is 2.5% smaller. In the measured cell, the relaxed fractional coordinates put every atom within 0.10 Å of its measured place.", "Measured on KNO3AgNO3 (phase not stated): density 3.219 g/cm³ (monoclinic).", "Measured on KAg(NO3)2 (monoclinic): density 3.219 g/cm³.", "Measured: volume 14.08 Å³/atom (diffraction)."], "notes_on_the_results": {"notes": ["Through its 8 O, Ag shares edges with 2 Ag and 2 N, and corners with 2 Ag and 4 N. Through its 3 O, each N shares an edge with 1 Ag, and corners with 2 Ag. That count leaves out K.", "The relaxed crystal is itself among the listed phases, one from the Materials Project, and the Materials Project or the COD lists a sample in its space group.", "No moments survive from a start with parallel spins.", "The band gap is direct, at the zone-boundary point k = (0.5, 0, 0). Here k is in the reciprocal axes of the conventional cell."]}, "run_times": {"relaxation_and_ground_state": ["The learned potential PET-MAD, first guess at the structure, which DFT may not use (40 atoms): 18 s on 4 vCPUs (Intel Xeon).", "r²SCAN single point, 2 runs (40 atoms): 15 s (18 k-points, spin-polarised) and 15 s (80 k-points) on 16 vCPUs (AMD EPYC).", "r²SCAN relaxation (40 atoms, 18 k-points, 6 steps): 14 s on 16 vCPUs (AMD EPYC).", "r²SCAN single point with band energies, 3 runs (40 atoms, 18 k-points): from 13 s (bands at 18 k-points) to 17 s (bands at 55 k-points) on 16 vCPUs (AMD EPYC), summing to 45 s.", "Together these used 25 vCPU-minutes."]}}